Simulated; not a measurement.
{"formula": "HgCdTe2", "space_group": "R3m", "property": "Seebeck coefficient against doping and temperature", "of": {"carriers": "holes"}, "method": {"name": "Boltzmann equation at a constant relaxation time, on r²SCAN's bands with spin–orbit coupling and without rVV10", "program": "The DFT code and BoltzTraP2 26.3.1", "known_error": "In our tests on six undoped semimetals at 300 K, it had the wrong sign in four, and missed the measured coefficients by 9 to 177 μV/K. In later tests with the DFT code on ScAs and WSi₂, whose bands overlap by over 1 eV, it had the right signs, and missed their small coefficients by up to 7 μV/K. In our tests on 18 doped crystals with gaps under 1 eV in r²SCAN, it missed 76 measured coefficients by 24 μV/K in the median, and nine in ten by under 100."}, "notes": ["BoltzTraP2 interpolated the bands from 122 k-points that symmetry leaves distinct, and misses further points near the edges by about 4 meV.", "The undoped values hang on the gap, and the coefficient above all on the assumption that electrons and holes have the same relaxation time.", "Each mass is that of one parabolic band with as many holes and the same conductivity or Seebeck coefficient. Those are of the holes alone, and count the undoped crystal's own among them.", "The values without an axis are for grains of all orientations side by side.", "While one sign of carrier conducts, the coefficient depends on how the relaxation time changes with energy, and not on its length. The second set of values has scattering in proportion to the density of states, which in doped crystals missed measurements by more, nearly always falling short, and sometimes had the wrong sign.", "The highest power factor is sought among the dopings of 10¹⁷ to 10²¹ per cm³ that give the coefficient the carriers' own sign, and leave the Fermi level within 0.5 eV of the gap.", "Doping only moves the Fermi level in the static crystal's bands, which is crude at 10²¹ per cm³. Phonon drag and polarons are left out, and whether the crystal can be so doped or so heated isn't calculated.", "The remaining notes are on the crystal's structure and ground state.", "With spin–orbit coupling a gap in r²SCAN+rVV10 is usually too narrow, so it needn't be nearer the real one than the gap without."], "caution": "Some of these results are doubtful; see the notes after them.", "structure": {"cell": {"a": 4.615, "c": 22.558}, "sites": [["Hg", "3a", 0, 0, 0], ["Cd", "3a", 0, 0, 0.4997], ["Te", "3a", 0, 0, 0.1255], ["Te", "3a", 0, 0, 0.6249]], "relaxed_in": "r²SCAN+rVV10", "starting_structure": "a calculated one from the Materials Project"}, "values": {"net_doping_per_cm3": [1e+18, 1e+19, 1e+20, 1e+21], "seebeck_coefficient_microvolt_per_K": {"300 K": [-8, 204, 95, 27], "600 K": [-50, 122, 162, 54], "900 K": [-56, 33, 196, 82]}, "seebeck_coefficient_with_scattering_by_density_of_states_microvolt_per_K": {"300 K": [-58, -162, 16, 8], "600 K": [-24, -71, -128, 16], "900 K": [-22, -41, -124, 15]}, "seebeck_coefficient_by_axis_microvolt_per_K": {"a": {"300 K": [-10, 200, 95, 27], "600 K": [-53, 116, 161, 55], "900 K": [-60, 27, 196, 82]}, "c": {"300 K": [-5, 213, 97, 26], "600 K": [-42, 135, 162, 53], "900 K": [-45, 48, 197, 81]}}, "conductivity_over_relaxation_time_1e18_per_ohm_m_s": {"300 K": [0.3, 0.58, 5.0, 39], "600 K": [0.95, 0.91, 4.8, 38], "900 K": [1.9, 1.6, 4.8, 37]}, "conductivity_over_relaxation_time_by_axis_1e18_per_ohm_m_s": {"a": {"300 K": [0.32, 0.61, 5.2, 41], "600 K": [1.0, 0.96, 5.0, 40], "900 K": [2.0, 1.8, 5.0, 39]}, "c": {"300 K": [0.26, 0.51, 4.6, 35], "600 K": [0.8, 0.8, 4.5, 34], "900 K": [1.6, 1.4, 4.4, 34]}}, "undoped_seebeck_coefficient_microvolt_per_K": {"300 K": -69, "600 K": -67, "900 K": -64}, "undoped_seebeck_coefficient_with_scattering_by_density_of_states_microvolt_per_K": {"300 K": -29, "600 K": -18, "900 K": -20}, "undoped_seebeck_coefficient_by_axis_microvolt_per_K": {"a": {"300 K": -71, "600 K": -70, "900 K": -68}, "c": {"300 K": -63, "600 K": -61, "900 K": -53}}, "undoped_conductivity_over_relaxation_time_1e18_per_ohm_m_s": {"300 K": 0.39, "600 K": 1.0, "900 K": 1.9}, "undoped_conductivity_over_relaxation_time_by_axis_1e18_per_ohm_m_s": {"a": {"300 K": 0.41, "600 K": 1.1, "900 K": 2.1}, "c": {"300 K": 0.33, "600 K": 0.86, "900 K": 1.6}}, "undoped_carriers_of_each_sign_per_cm3": {"300 K": 4.4e+17, "600 K": 2.1e+18, "900 K": 5.4e+18}, "fermi_level_below_the_valence_band_top_eV": {"300 K": [-0.06, 0.0, 0.11, 0.42], "600 K": [-0.14, -0.06, 0.09, 0.41], "900 K": [-0.2, -0.14, 0.05, 0.39]}, "conductivity_mass_in_electron_masses": {"300 K": [0.53, 0.54, 0.57, 0.72], "600 K": [0.57, 0.57, 0.59, 0.73], "900 K": [0.6, 0.6, 0.62, 0.75]}, "seebeck_mass_in_electron_masses": {"300 K": [0.68, 0.69, 0.73, 0.89], "600 K": [0.73, 0.73, 0.76, 0.91], "900 K": [0.78, 0.78, 0.8, 0.95]}, "highest_power_factor_over_relaxation_time_1e10_W_per_m_K2_s": {"300 K": 4.6, "600 K": 14, "900 K": 26}, "doping_at_that_power_factor_per_cm3": {"300 K": 7e+19, "600 K": 2e+20, "900 K": 5e+20}, "seebeck_coefficient_at_that_power_factor_microvolt_per_K": {"300 K": 116, "600 K": 115, "900 K": 116}, "gap_of_these_bands_eV": 0.0}, "ground_state": {"method": "r²SCAN+rVV10", "program": "dft", "energy_above_hull_meV_per_atom": 4, "magnetic_order": "none"}, "notes_on_the_results": {"notes": ["The undoped crystal's own electrons and holes change the coefficient by 10 μV/K or more up to 10¹⁹ per cm³ at 300 K, up to 10¹⁹ at 600 K and up to 10²⁰ at 900 K, and the second set's often at heavier doping and lower temperature too. Those values, of which some even have their sign reversed, hang on the gap, and on giving electrons and holes the same relaxation time. r²SCAN can close a real gap. HSE06 gives these bands a gap of 0.32 eV.", "The bands have next to no gap or overlap, against a gap of 0.20 eV without spin–orbit coupling. A narrow gap or an overlap can change much with the method, and these results with it.", "Within 0.3 eV of their top, the valence bands have maxima at Γ (one valley) and at Γ (one valley, 0.07 eV lower).", "The remaining notes are on the crystal's structure and ground state.", "In r²SCAN+rVV10, a gap as narrow as this crystal's is often half the real one, or less."]}, "run_times": {"this_property": ["r²SCAN single point, 2 runs (4 atoms): 6 s (64 k-points) and 8 s (256 k-points) on 4 vCPUs (AMD EPYC).", "r²SCAN single point with band energies, 3 runs (4 atoms, 196 k-points): from 6 s (bands at 3 k-points) to 15 s (bands at 98 k-points) on 4 vCPUs (AMD EPYC), summing to 28 s.", "r²SCAN+SOC single point with band energies, 2 runs (4 atoms, 196 k-points): 20 s (bands at 8 k-points) and 26 s (bands at 35 k-points) on 4 vCPUs (AMD EPYC).", "r²SCAN+SOC single point with band energies, 2 runs (4 atoms, 196 k-points): 9 s (bands at 41 k-points) and 11 s (bands at 62 k-points) on 16 vCPUs (AMD EPYC).", "BoltzTraP2, band interpolation and Boltzmann transport (4 atoms, 10 bands, 122 irreducible k-points): 11 s on 4 vCPUs (AMD EPYC).", "BoltzTraP2, band interpolation and search for valleys (4 atoms, 10 bands, 122 irreducible k-points): 10 s on 4 vCPUs (AMD EPYC).", "Together these used 13 vCPU-minutes."]}}